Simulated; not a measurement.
{"formula": "C6H6N6O3", "space_group": "P2_1/m", "property": "Bader charges", "method": {"name": "r²SCAN+rVV10, with Bader's analysis of the density", "program": "our DFT code", "known_error": "In our tests on over 100 crystals, our DFT code's and VASP's mean charges of an element differed by 0.01 e in the median, and by about 0.3 e at most, in perchlorates, where our DFT code's match a calculation with all the electrons."}, "notes": ["Sites are numbered by element in the order of the structure's list, and are given only where an element's atoms differ by 0.05 e or more.", "A Bader charge is not an oxidation state: in a salt it's usually smaller, and in an alloy it also counts how the atoms share the space.", "Our own script averages the atoms' charges, and gives any maximum of the density on a bond between two like atoms of a non-metal or metalloid to those atoms.", "The remaining notes are on the crystal's structure and ground state.", "In a crystal of molecules, the gap in r²SCAN+rVV10 was typically 35 to 45% narrower than by G₀W₀ in our tests."], "caution": "The crystal's structure or ground state is in some doubt; see the notes after the results.", "values": {"mean_charges_e": {"C": 0.56, "H": 0.08, "O": -0.39, "N": -0.45}, "charges_of_unlike_sites_e": {"C1": 0.97, "C2": 1.09, "C3": 0.64, "C4": 0.01, "C5": 0.01, "C6": 0.64, "O1": -0.36, "O2": -0.33, "O3": -0.46, "N1": -0.49, "N2": 0.01, "N3": -0.57, "N4": -0.47, "N5": -0.6, "N6": -0.55}, "mean_basin_volumes_Å3": {"C": 8.3, "H": 6.3, "O": 13.0, "N": 12.9}}, "structure": {"cell": {"a": 6.769, "b": 5.92, "c": 10.765, "beta": 105.53}, "sites": [["C", "2e", 0.0469, 0.25, 0.2031], ["C", "2e", 0.1762, 0.25, 0.5462], ["C", "2e", 0.3571, 0.25, 0.6528], ["C", "2e", 0.5731, 0.25, 0.6485], ["C", "2e", 0.6599, 0.25, 0.066], ["C", "2e", 0.8845, 0.25, 0.0873], ["H", "2e", 0.5838, 0.25, 0.9633], ["H", "2e", 0.6764, 0.25, 0.7454], ["H", "4f", 0.3868, 0.6018, 0.8888], ["H", "4f", 0.3951, 0.6014, 0.4029], ["O", "2e", 0.0869, 0.25, 0.721], ["O", "2e", 0.1803, 0.25, 0.0483], ["O", "2e", 0.8464, 0.25, 0.3421], ["N", "2e", 0.0119, 0.25, 0.5899], ["N", "2e", 0.0244, 0.25, 0.3314], ["N", "2e", 0.1921, 0.25, 0.4221], ["N", "2e", 0.2251, 0.25, 0.1783], ["N", "2e", 0.3, 0.25, 0.7586], ["N", "2e", 0.9707, 0.25, 0.9924]], "relaxed_in": "r²SCAN+rVV10", "starting_structure": "a measured one from the Crystallography Open Database"}, "ground_state": {"method": "r²SCAN+rVV10", "program": "our DFT code", "energy_above_hull_meV_per_atom": 592, "magnetic_order": "none"}, "notes_on_the_results": {"notes": ["The remaining notes are on the crystal's structure and ground state.", "Its volume ends 8% smaller than in the measured structure from which it began. The calculation leaves out thermal and zero-point expansion.", "Another structure of this formula, one from the Materials Project in space group Pnma, made of separate C₂H₂ON₂ molecules, lies 335 meV per atom below the crystal."]}, "run_times": {"this_property": ["Our DFT code, r²SCAN+rVV10 single point with Bader charges (42 atoms, 100 k-points): 31 s on 16 vCPUs (AMD EPYC)."]}}